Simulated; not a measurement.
{"formula": "Ni4PdSe8", "space_group": "C2/m", "property": "relaxed structure and formation energy", "method": {"name": "r²SCAN", "program": "dft", "known_error": "On compounds other than oxides and halides in our tests, it missed measured formation enthalpies by 0.06 eV per atom and volumes by 1.6% on average. Its competing phases and elements may have used any of our builds. Put on one zero, their energies agreed within 0.13 meV per atom in nine of ten, but about one magnetic run in fifty ended in another state."}, "notes": ["A learned potential took the relaxation's first steps, and DFT finished it. No distortion of lower symmetry was looked for, except any that an order of spins or orbitals brings, so the crystal may be unstable against one.", "The hull is built from a list of measured and predicted phases of these elements, in the same method. Most of those were relaxed by a learned potential and then loosely by DFT, which in a few left the potential's cell as it was.", "In our tests the cohesive energies of 22 transition metals missed by 0.4 eV per atom on average, and a compound carries its elements' errors in proportion.", "The states at the Fermi level are averaged over about 0.1 eV.", "A label such as Ni1 counts that element's sites, in the structure's order.", "The formation energy is relative to ferromagnetic fcc Ni, fcc Pd (ferromagnetic in r²SCAN, unlike the real metal; the moments lower that metal by about 10 meV per Pd atom) and trigonal Se.", "Our list of phases has no other structure of this formula, so none was compared."], "structure": {"cell": {"a": 11.122, "b": 7.123, "c": 8.254, "beta": 131.43}, "sites": [["Ni", "4g", 0, 0.2611, 0], ["Ni", "4i", 0.2595, 0, 0.5075], ["Pd", "2c", 0, 0, 0.5], ["Se", "4i", 0.0221, 0, 0.8338], ["Se", "4i", 0.4691, 0, 0.1694], ["Se", "8j", 0.222, 0.2518, 0.6712]], "relaxed_in": "r²SCAN", "before_relaxation": {"source": "a calculated one from the Alexandria database", "space_group": "C2/m", "cell": {"a": 10.983, "b": 7.213, "c": 8.292, "beta": 130.84}, "sites": [["Ni", "4g", 0, 0.2613, 0], ["Ni", "4i", 0.2591, 0, 0.5079], ["Pd", "2c", 0, 0, 0.5], ["Se", "4i", 0.0242, 0, 0.8362], ["Se", "4i", 0.4683, 0, 0.1692], ["Se", "8j", 0.2222, 0.2541, 0.6718]]}}, "values": {"formation_energy_eV_per_atom": -0.322, "energy_above_hull_meV_per_atom": 26, "cohesive_energy_eV_per_atom": 3.62, "band_gap_eV": 0.0, "states_at_fermi_level_per_eV_per_atom": 0.51, "unenhanced_sommerfeld_coefficient_mJ_per_K2_per_mol_of_atoms": 1.19, "density_g_per_cm3": 6.59, "volume_Å3_per_atom": 18.86, "magnetic_order": "none", "dimensions_of_bonding": 3, "is_polar": false, "nearest_neighbours_Å": {"Ni–Se": 2.36, "Pd–Se": 2.59}, "neighbours": {"Ni1": "6 Se (2 at 2.37, 2 at 2.41 and 2 at 2.42 Å) [NiSe₆ octahedron, angles 79 to 96°]", "Ni2": "6 Se at 2.36 to 2.46 Å and 1 Pd at 2.84 Å [NiSe₆ octahedron, angles 82 to 97°]", "Pd": "6 Se (4 at 2.59 and 2 at 2.60 Å) and 2 Ni at 2.84 Å [PdSe₆ octahedron]", "Se1": "3 Ni (2 at 2.42 and 1 at 2.46 Å) and 1 Pd at 2.60 Å", "Se2": "3 Ni (1 at 2.36 and 2 at 2.37 Å)", "Se3": "3 Ni (1 at 2.40, 1 at 2.41 and 1 at 2.44 Å) and 1 Pd at 2.59 Å"}, "shortest_distances_of_other_pairs_Å": {"Ni–Ni": 3.4}, "lowest_mixture_of_other_formulas": [{"formula": "Ni3Se4", "space_group": "Fd-3m", "share_of_atoms": 0.538, "formation_energy_eV_per_atom": -0.368, "structure_is_from": "the Materials Project"}, {"formula": "NiSe2", "space_group": "Pa-3", "share_of_atoms": 0.231, "formation_energy_eV_per_atom": -0.325, "structure_is_from": "the Materials Project"}, {"formula": "PdSe2", "space_group": "Pbca", "share_of_atoms": 0.231, "formation_energy_eV_per_atom": -0.325, "structure_is_from": "the Materials Project"}], "energy_above_that_mixture_meV_per_atom": 26}, "notes_on_the_results": {"notes": ["Through its 6 Se, Ni1 shares edges with 6 Ni, and corners with 4 Pd. Through its 6 Se, Ni2 shares a face with 1 Pd, edges with 6 Ni, and corners with 2 Pd. Through its 6 Se, Pd shares faces with 2 Ni, and corners with 12 Ni.", "Weak moments appear on a coarse mesh of k-points, but not on the finest."]}, "run_times": {"relaxation_and_ground_state": ["The learned potential PET-OMat, first guess at the structure, which DFT may not use (13 atoms): 11 s on 4 vCPUs (AMD EPYC).", "r²SCAN single point, 2 runs (13 atoms): 26 s (180 k-points, light settings) and 28 s (45 k-points, spin-polarised) on 4 vCPUs (AMD EPYC).", "r²SCAN single point, 12 runs: from 14 s to 71 s (both of those: 13 atoms, 180 k-points, spin-polarised, light settings) on 16 vCPUs, summing to 6.1 min.", "r²SCAN relaxation (13 atoms, 180 k-points, spin-polarised, 6 steps): 33 s on 16 vCPUs (AMD EPYC).", "r²SCAN single point with band energies (13 atoms, 180 k-points, bands at 258 k-points): 21 s on 16 vCPUs (AMD EPYC).", "Together these used 1.9 vCPU-hours."]}}